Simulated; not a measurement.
{"formula": "PuI3", "space_group": "R-3", "property": "effective masses", "method": {"name": "r²SCAN+rVV10 without spin–orbit coupling or phonons, as the bare bands' conductivity masses, averaged over each edge's carriers at 300 K", "program": "The DFT code and BoltzTraP2 26.3.1"}, "notes": ["A carrier's mass is the harmonic mean over directions.", "The distance to the next band is the least at one k-point, among the states within 0.1 eV of the edge.", "The masses are averaged over magnetic domains.", "The moments are held in their order, which a real crystal may have lost at 300 K. Another order, even of nearly the same energy, can halve or double a heavy mass.", "Values are capped at 50 mₑ. A heavier mass is only rough, and the interpolation's noise can make it far too light.", "In reality an actinide's 5f bands are much changed by spin–orbit coupling and by correlation, which are left out, so the figures for any edge that is made of them are only a rough guide.", "The remaining notes are on the crystal's structure and ground state.", "A partly filled 5f shell has several states in r²SCAN, and a calculation can end in one that is up to 0.1 eV per atom above the lowest, with another gap and another ranking of the magnetic orders.", "r²SCAN puts the filled 5f levels of plutonium too high and the empty ones too low, so the real gap may be much wider than r²SCAN's, as it was by 1.5 to 2 eV in our tests of three dioxides.", "With spin–orbit coupling a gap in r²SCAN+rVV10 is usually too narrow, so it needn't be nearer the real one than the gap without.", "r²SCAN+rVV10 can choose the wrong magnetic order, or give one to a crystal that really has none."], "caution": "Some of these results are doubtful; see the notes after them.", "values": {"electron_mass_mₑ": "over 50", "electron_masses_by_direction_mₑ": {"in the ab plane": "over 50", "along c": "over 50"}, "electron_density_of_states_mass_mₑ": 20, "effective_density_of_conduction_states_at_300_K_per_cm3": 2.3e+21, "distance_to_the_next_conduction_band_of_its_spin_eV": 0.02, "hole_mass_mₑ": "over 50", "hole_masses_by_direction_mₑ": {"in the ab plane": "over 50", "along c": "over 50"}, "hole_density_of_states_mass_mₑ": 26, "effective_density_of_valence_states_at_300_K_per_cm3": 3.4e+21, "distance_to_the_next_valence_band_of_its_spin_eV": 0.02}, "structure": {"cell": {"a": 7.703, "c": 20.757}, "sites": [["Pu", "6c", 0, 0, 0.1663], ["I", "18f", 0.001, 0.3394, 0.4151]], "relaxed_in": "r²SCAN+rVV10", "starting_structure": "a calculated one from the Alexandria database"}, "ground_state": {"method": "r²SCAN+rVV10", "program": "dft", "energy_above_hull_meV_per_atom": 9, "magnetic_order": "antiferromagnetic"}, "notes_on_the_results": {"notes": ["Electrons: 150 mₑ in the ab plane and 210 along c, with a harmonic mean of 170. Their density-of-states mass, with all bands and valleys, is 20.5 mₑ. At the edge's own wavevector, the next band of its spin lies 0.04 eV higher. Among the states within 0.1 eV of the edge, that vertical distance falls to about 0.02 eV.", "Holes: 1200 mₑ in the ab plane and 880 along c, with a harmonic mean of 1100. Their density-of-states mass, with all bands and valleys, is 26.2 mₑ. At the edge's own wavevector, the next band of its spin lies 0.03 eV lower. Among the states within 0.1 eV of the edge, that vertical distance falls to about 0.02 eV.", "The gap of these bands, 0.97 eV, is well under HSE06's, 2.73, so their edges may be other states than the real ones, or have other shapes.", "The magnetic cell is twice as large as the crystal's primitive cell. That folds the bands, so the next band can be the same one, brought from another wavevector.", "The remaining notes are on the crystal's structure and ground state.", "The crystal lies 9 meV per atom above another structure of this formula, one from the Materials Project in space group Cmcm.", "The ground state's moments on plutonium are the spins alone, without the orbital moments that spin–orbit coupling brings. The real moments on plutonium, and their order, may be quite different, or they may vanish.", "In its magnetic order, a distortion strains the crystal by up to 0.6% and shifts atoms by up to 0.02 Å, which is averaged out in the structure that is given.", "The ground state's band edges weren't searched for again with spin–orbit coupling, so its gap with that may be too wide."], "on_the_method": {"known_error": "We have no test on magnets or on bands as narrow as its electrons' and holes', whose masses depend strongly on the functional, and whose real carriers often hop as small polarons."}}, "run_times": {"this_property": ["r²SCAN+rVV10 single point with band energies, 4 runs (16 atoms, 64 k-points, spin-polarised): from 5.3 min (bands at 46 k-points) to 9.5 min (bands at 320 k-points) on 16 vCPUs (Intel Xeon), summing to 30 min.", "BoltzTraP2, band interpolation and Boltzmann transport (16 atoms, 22 bands, 99 irreducible k-points): 4 s on 4 vCPUs (Intel Xeon).", "Together these used 8.1 vCPU-hours."]}}